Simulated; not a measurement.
{"formula": "CaSiO3", "space_group": "Pm-3m", "property": "quasiparticle band gap", "method": {"name": "G₀W₀ from r²SCAN, without phonons or spin–orbit coupling", "program": "dft", "known_error": "In our tests on 11 crystals to which it gave over 7 eV, G₀W₀ from r²SCAN missed the measured band gap by 0.45 eV on average and by up to 0.9, and was too wide in all five oxides and too narrow in three of four fluorides."}, "notes": ["Excitons absorb light below this gap: by some tens of meV in a covalent semiconductor, by up to several tenths of an eV in an oxide, and by 1 to 4 eV where molecular ions or separate groups, such as NO₂⁻ or VO₄³⁻, hold them.", "The DFT code gives the quasiparticle levels, and our own scripts extrapolate them in plane waves and k-points and interpolate them onto a denser mesh of k-points."], "caution": "Some of these results are doubtful; see the notes after them.", "structure": {"cell": {"a": 3.571}, "sites": [["Ca", "1a", 0, 0, 0], ["Si", "1b", 0.5, 0.5, 0.5], ["O", "3c", 0, 0.5, 0.5]], "relaxed_in": "r²SCAN", "starting_structure": "a calculated one from the Materials Project"}, "values": {"band_gap_eV": 7.12, "gap_type": "indirect", "valence_top_at": "R", "conduction_bottom_at": "Γ", "least_direct_gap_eV": 8.27, "least_direct_gap_at": "Γ", "numerical_error_eV": 0.06, "quasiparticle_weight_at_valence_top": 0.81, "quasiparticle_weight_at_conduction_bottom": 0.85, "gap_between_the_same_states_in_r²SCAN_eV": 4.89, "gap_between_the_same_states_with_bare_exchange_eV": 15.1}, "ground_state": {"method": "r²SCAN", "program": "dft", "energy_above_hull_meV_per_atom": 195, "band_gap_eV": 4.89, "magnetic_order": "none"}, "notes_on_the_results": {"notes": ["Those differ slightly, which adds to the error of any difference between the runs, and can by itself fail a check.", "On 128 k-points, with the screening and the empty bands cut off at 100 eV, G₀W₀'s gap is an unconverged 6.59 eV. Extrapolating the mesh, from 64 and 128 points, changes that by +0.01 eV. Extrapolating the basis, by runs with harder PAW files and cutoffs of up to 600 eV on a coarser mesh, changes it by +0.53 eV. The numerical error is about ±0.06 eV, mostly from the basis.", "The remaining notes are on the crystal's structure and ground state.", "The crystal lies 195 meV per atom above another structure of this formula, a measured one (COD 9005777) in space group P-1."]}, "run_times": {"this_property": ["G₀W₀@r²SCAN quasiparticle energies with their ground state, 3 runs (5 atoms, 119 bands, 100 eV screening cutoff): from 4 s (16 k-points) to 6 s (128 k-points) on 4 vCPUs (AMD EPYC), summing to 15 s.", "G₀W₀@r²SCAN quasiparticle energies with their ground state, 3 runs (5 atoms, 16 k-points): from 21 s (449 bands, 260 eV screening cutoff) to 7.9 min (1,536 bands, 600 eV screening cutoff) on 4 vCPUs (AMD EPYC), summing to 9.9 min.", "Together these used 41 vCPU-minutes."]}}